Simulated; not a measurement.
{"formula": "Rh2FeSn", "space_group": "I4/mmm", "property": "relaxed structure and ground state", "method": {"name": "BLYP", "program": "dft", "in_general": "The crystal is relaxed with density functional theory in a plane-wave PAW code, using BLYP, a GGA functional, with spin. DFT starts from a learned potential's guess (PET-MAD or PET-OMat) where that lies near the starting structure, and from the starting structure too where the guess goes far. A few collinear magnetic orders are tried wherever a moment survives, and the relaxation keeps the starting symmetry unless such an order lowers it. All this is at 0 K, for perfectly ordered crystals, without zero-point energy, spin–orbit coupling, a Hubbard U or long-range dispersion forces."}, "values": {"volume_Å3_per_atom": 16.05, "density_g_per_cm3": 9.84, "formation_energy_eV_per_atom": -0.168, "band_gap_eV": 0.0, "magnetic_order": "ferromagnetic", "net_spin_moment_μB_per_formula_unit": 3.91, "largest_atomic_spin_moment_μB": 3.14}, "structure": {"cell": {"a": 4.225, "c": 7.192}, "sites": [["Rh", "4d", 0, 0.5, 0.25], ["Fe", "2a", 0, 0, 0], ["Sn", "2b", 0, 0, 0.5]], "relaxed_in": "BLYP", "starting_structure": "a calculated one from the Materials Project", "before_relaxation": {"space_group": "I4/mmm", "cell": {"a": 4.131, "c": 7.022}, "sites": [["Rh", "4d", 0, 0.5, 0.25], ["Fe", "2a", 0, 0, 0], ["Sn", "2b", 0, 0, 0.5]]}}, "notes_on_the_results": {"notes": ["Relaxed Rh₂FeSn: space group I4/mmm, 4 atoms in the primitive cell, 16.05 Å³ per atom, 9.84 g/cm³", "Neighbours: Rh has 4 Fe at 2.77 Å, 4 Sn at 2.77 Å and 4 Rh at 2.99 Å [cuboctahedron]. Fe has 8 Rh at 2.77 Å and 4 Sn at 2.99 Å [cuboctahedron]. Sn has 8 Rh at 2.77 Å and 4 Fe at 2.99 Å [cuboctahedron].", "Formation energy: −0.168 eV per atom, from fcc Rh (space group Fm-3m), ferromagnetic bcc Fe (space group Im-3m) and grey Sn (space group Fd-3m).", "Magnetism: ferromagnetic, with a net moment of 3.91 μB per formula unit (μ₀M = 0.710 T). The moments within atomic spheres, whose radii are about 0.4 of each atom's shortest bond and so grow with it, are Rh 0.40, Fe 3.14 μB.", "This is the lowest state found from eight collinear starts. On the structure relaxed from parallel spins, rougher runs with fewer k-points give the states these energies in meV per Fe, by the share of Fe–Fe pairs that are opposed: parallel, 0; half at 4.23 Å, 1/4 at 4.67 Å and none at 7.19 Å, +53; all at 4.23 Å, half at 4.67 Å and all at 7.19 Å, +58; all at 4.23 Å, half at 4.67 Å and none at 7.19 Å, +79. With each relaxed and with the full k-points, the best other state of short period lies 76 meV per Fe higher. An order that turns over less often, as with two layers up and two down, or unevenly, as with one spin in four, lies closer to parallel spins, at +53 meV per Fe in the rougher runs, but isn't counted as the best other state. At least one more order whose period is longer than the shortest in its direction lies closer too, and isn't counted either. The list leaves out further states, from +99 up.", "Band gap (BLYP): none, so it is a metal. The density of states at the Fermi level, averaged over about 0.1 eV, is 0.62 per eV per atom. Its spin polarisation is 52%, in favour of the minority spin."]}, "run_times": {"this_calculation": ["BLYP single point, 11 runs: from 4 s (4 atoms, 600 k-points, light settings) to 33 s (16 atoms, 180 k-points, spin-polarised, light settings) on 4 vCPUs (AMD EPYC), summing to 2.2 min.", "BLYP relaxation (4 atoms, 600 k-points, spin-polarised, 5 steps): 12 s on 4 vCPUs (AMD EPYC).", "BLYP relaxation, 2 runs (spin-polarised): 9 s (4 atoms, 3,456 k-points, 4 steps) and 11 s (8 atoms, 320 k-points, 5 steps) on 16 vCPUs.", "BLYP single point (4 atoms, 600 k-points, spin-polarised, light settings): 22 s on 4 vCPUs (Intel Xeon).", "BLYP single point with band energies (4 atoms, 3,456 k-points, bands at 301 k-points, spin-polarised): 18 s on 4 vCPUs (AMD EPYC).", "Together these used 18 vCPU-minutes."]}}